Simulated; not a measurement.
{"formula": "Ca3Mn5Cl16", "space_group": "Cm", "property": "relaxed structure and formation energy", "method": {"name": "r²SCAN+U+rVV10 (U = 1.7 eV on Mn)", "program": "dft", "known_error": "On oxides and halides with a U in our tests, it missed measured formation enthalpies by 0.03 eV per atom and volumes by 2% on average. Its competing phases and elements may have used any of our builds. Put on one zero, their energies agreed within 0.13 meV per atom in nine of ten, but about one magnetic run in fifty ended in another state."}, "notes": ["A learned potential took the relaxation's first steps, and DFT finished it. No distortion of lower symmetry was looked for, except any that an order of spins or orbitals brings, so the crystal may be unstable against one.", "The hull is built from a list of measured and predicted phases of these elements, in the same method. Most of those were relaxed by a learned potential and then loosely by DFT, which in a few left the potential's cell as it was.", "The energies of the metals with a U, and of O₂, F₂ and Cl₂, each have a shift that is fitted to measured formation enthalpies.", "A label such as Ca1 counts that element's sites, in the structure's order.", "The formation energy is relative to fcc Ca, Mn's fitted energy and Cl₂'s fitted energy.", "Our list of phases has no other structure of this formula, so none was compared.", "In our tests on five chlorides and bromides, the gap in r²SCAN with a U was up to 1.5 eV too narrow.", "r²SCAN+U+rVV10 can choose the wrong magnetic order, or give one to a crystal that really has none."], "values": {"formation_energy_eV_per_atom": -2.018, "energy_above_hull_meV_per_atom": 29, "band_gap_eV": 4.31, "gap_is_direct": false, "least_direct_gap_eV": 4.41, "density_g_per_cm3": 2.69, "volume_Å3_per_atom": 24.78, "magnetic_order": "ferrimagnetic", "kind_of_order_is_decided_in_this_method": true, "net_moment_μB_per_formula_unit": 5.0, "dimensions_of_bonding": 3, "is_polar": true, "nearest_neighbours_Å": {"Mn–Cl": 2.52, "Ca–Cl": 2.68}, "neighbours": {"Ca1 and Ca2": "6 Cl at 2.68 to 2.74 Å [CaCl₆ octahedron, angles 82 to 98°]", "Mn1, Mn2, Mn3 and Mn4": "6 Cl at 2.52 to 2.61 Å [MnCl₆ octahedron, angles 83 to 97°]", "Cl1, Cl7, Cl11 and Cl12": "2 Mn at 2.52 to 2.58 Å and 1 Ca at 2.71 to 2.74 Å", "Cl2, Cl4, Cl5 and Cl8": "1 Mn at 2.52 to 2.58 Å and 2 Ca at 2.68 to 2.70 Å", "Cl3 and Cl6": "3 Mn at 2.53 to 2.61 Å", "Cl9 and Cl10": "2 Mn at 2.55 to 2.59 Å and 1 Ca at 2.70 to 2.71 Å"}, "shortest_distances_of_other_pairs_Å": {"Mn–Mn": 3.75, "Ca–Mn": 3.79, "Ca–Ca": 3.81}, "lowest_mixture_of_other_formulas": [{"formula": "MnCl2", "space_group": "R-3m", "share_of_atoms": 0.625, "formation_energy_eV_per_atom": -1.635, "structure_is_from": "the Materials Project"}, {"formula": "CaCl2", "space_group": "Pbca", "share_of_atoms": 0.375, "formation_energy_eV_per_atom": -2.734, "structure_is_by_analogy": true}], "energy_above_that_mixture_meV_per_atom": 29}, "structure": {"cell": {"a": 13.286, "b": 7.657, "c": 11.695, "beta": 91.01}, "sites": [["Ca", "2a", 0, 0, 0], ["Ca", "4b", 0.0837, 0.2514, 0.4994], ["Mn", "2a", 0.337, 0, 0.5021], ["Mn", "2a", 0.4986, 0, 0.7699], ["Mn", "2a", 0.8299, 0, 0.2636], ["Mn", "4b", 0.2524, 0.2525, 0.9993], ["Cl", "2a", 0.1789, 0, 0.1142], ["Cl", "2a", 0.1793, 0, 0.6199], ["Cl", "2a", 0.3357, 0, 0.8866], ["Cl", "2a", 0.4887, 0, 0.3748], ["Cl", "2a", 0.6544, 0, 0.6407], ["Cl", "2a", 0.6801, 0, 0.127], ["Cl", "2a", 0.8237, 0, 0.8793], ["Cl", "2a", 0.9967, 0, 0.3704], ["Cl", "4b", 0.0889, 0.258, 0.8805], ["Cl", "4b", 0.258, 0.2506, 0.3819], ["Cl", "4b", 0.4038, 0.2643, 0.1323], ["Cl", "4b", 0.4189, 0.2263, 0.6356]], "relaxed_in": "r²SCAN+U+rVV10 (U = 1.7 eV on Mn)", "before_relaxation": {"source": "a calculated one from the Alexandria database", "space_group": "Cm", "cell": {"a": 13.427, "b": 7.771, "c": 11.875, "beta": 91.39}, "sites": [["Ca", "2a", 0, 0, 0], ["Ca", "4b", 0.084, 0.2526, 0.4998], ["Mn", "2a", 0.3377, 0, 0.5024], ["Mn", "2a", 0.4981, 0, 0.7722], ["Mn", "2a", 0.8288, 0, 0.2657], ["Mn", "4b", 0.2529, 0.2521, 0.9998], ["Cl", "2a", 0.1819, 0, 0.1088], ["Cl", "2a", 0.1824, 0, 0.6147], ["Cl", "2a", 0.3393, 0, 0.8907], ["Cl", "2a", 0.4862, 0, 0.3785], ["Cl", "2a", 0.6515, 0, 0.6421], ["Cl", "2a", 0.6836, 0, 0.129], ["Cl", "2a", 0.8213, 0, 0.8842], ["Cl", "2a", 0.9948, 0, 0.3729], ["Cl", "4b", 0.0903, 0.2619, 0.8855], ["Cl", "4b", 0.2602, 0.2532, 0.3852], ["Cl", "4b", 0.4015, 0.2696, 0.1322], ["Cl", "4b", 0.4209, 0.2208, 0.6363]]}}, "notes_on_the_results": {"notes": ["Through its 6 Cl, Ca1 shares edges with 5 Mn, and corners with 2 Mn. Through its 6 Cl, Ca2 shares edges with 2 Ca and 3 Mn, and corners with 2 Mn. Through its 6 Cl, each Mn shares edges with 1 to 4 Ca and 1 to 3 Mn, and corners with 0 to 4 Ca and 2 to 4 Mn (Mn–Cl–Mn 130 to 134°).", "The CaCl₂ in the mixture lies 10 meV per atom below a measured form, which is in space group Pnnm (COD 1011280).", "The relaxed crystal is itself among the listed phases, one from Alexandria.", "Occupations of the d shells' natural orbitals, out of 1 for each spin, with U = 1.7 eV on Mn: Mn1, majority 1.00 × 5 and minority 0.10, 0.09, 0.02 × 3; Mn2, majority 1.00 × 3, 0.99 × 2 and minority 0.09 × 2, 0.02 × 3; Mn3, majority 1.00 × 3, 0.99 × 2 and minority 0.09 × 2, 0.02 × 3; Mn4, majority 1.00 × 5 and minority 0.10, 0.09, 0.02 × 3.", "The band gap runs from the top of the valence bands at Γ in the majority spin to the bottom of the conduction bands at Γ in the other. The least direct gap within one spin lies at Γ."]}, "run_times": {"relaxation_and_ground_state": ["The learned potential PET-OMat, first guess at the structure, which DFT may not use (24 atoms): 10 s on 4 vCPUs (AMD EPYC).", "r²SCAN+U+rVV10 single point, 44 runs (spin-polarised): from 11 s (24 atoms, 18 k-points, light settings) to 2.3 min (48 atoms, 48 k-points) on 16 vCPUs, summing to 22 min.", "r²SCAN+U+rVV10 relaxation (24 atoms, 18 k-points, spin-polarised, 5 steps): 43 s on 16 vCPUs (Intel Xeon).", "r²SCAN+U+rVV10 single point with band energies, 2 runs (24 atoms, 96 k-points, spin-polarised): 1.7 min (bands at 24 k-points) and 2.2 min (bands at 44 k-points) on 16 vCPUs (Intel Xeon).", "Together these used 7.2 vCPU-hours."]}}